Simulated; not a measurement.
{"formula": "CuSH", "space_group": "P2_1", "property": "spin–orbit splittings at the band edges", "method": {"name": "r²SCAN with spin–orbit coupling", "program": "dft", "known_error": "In our tests on 11 semiconductors with no atom heavier than tellurium, r²SCAN's split-off energies were typically 5% under the measured ones (in Carrier and Wei, arXiv:cond-mat/0403409), while its gaps are usually too narrow, and its spin splittings have had only one test against measurement (Sakano et al., arXiv:1205.3005)."}, "notes": ["The bands, and so the gap, were made self-consistent with spin–orbit coupling, with no atom moved.", "Coordinates of k are in the reciprocal axes of the conventional cell.", "The remaining notes are on the crystal's structure and ground state.", "r²SCAN+rVV10 puts Cu's and Ag's filled d levels too high, so such a compound's gap is typically 0.6 to 1.1 eV too narrow, and can close."], "values": {"r²SCAN_gap_without_the_coupling_eV": 1.86, "r²SCAN_gap_with_the_coupling_eV": 1.85, "valence_top_at": "near k = (0.01, 0, 0.02)", "conduction_bottom_at": "near k = (0.5, 0.46, 0)", "valence_spin_splitting_meV": 8, "valence_spin_splitting_coefficient_α_eV_Å": 0.17, "conduction_spin_splitting_meV": 8}, "structure": {"cell": {"a": 4.009, "b": 4.12, "c": 5.14, "beta": 94.82}, "sites": [["Cu", "2a", 0.1889, 0, 0.0912], ["H", "2a", 0.2394, 0.843, 0.5504], ["S", "2a", 0.286, 0.6476, 0.7646]], "relaxed_in": "r²SCAN+rVV10", "starting_structure": "a calculated one from the Alexandria database"}, "ground_state": {"method": "r²SCAN+rVV10", "program": "dft", "energy_above_hull_meV_per_atom": 34, "magnetic_order": "none"}, "notes_on_the_results": {"notes": ["Without the coupling, neither edge is a threefold level that lies clear of the other bands, so no split-off energy is given.", "Spins at the valence edge: the band's two branches lie 7.8 meV apart. The edge lies 0.031 Å⁻¹ from Γ, where time reversal makes them meet, and 1.6 meV higher than the band there. Near Γ they part by 2αk, with a linear coefficient α of 0.17 eV Å roughly along [3 0 1], 0.05 along [0 1 0], and next to nothing at right angles to both. The spins keep mostly to one axis, along [2 0 3]. Their component along it makes up 91% of their squared length, with each direction of k weighted by its splitting squared. Rashba's pattern makes up 27% of the spins' squared length, with the same weights.", "Spins at the conduction edge: the band's two branches lie 7.6 meV apart. The edge lies 0.064 Å⁻¹ from the zone-boundary point k = (0.5, 0.5, 0), where time reversal makes them meet, and 34 meV lower than the band there. That is more than the splitting, so the edge has been moved by something else, and no linear coefficient describes it.", "The remaining notes are on the crystal's structure and ground state.", "Another structure of this formula, one from our own calculations in space group P2_12_12_1, lies 29 meV per atom below the crystal."]}, "run_times": {"this_property": ["r²SCAN single point, 2 runs (6 atoms): 8 s (120 k-points) and 12 s (432 k-points) on 4 vCPUs (Intel Xeon).", "r²SCAN single point with band energies, 3 runs (6 atoms, 120 k-points): from 6 s (bands at 10 k-points) to 13 s (bands at 200 k-points) on 4 vCPUs (Intel Xeon), summing to 28 s.", "r²SCAN+SOC single point with band energies (6 atoms, 120 k-points, with a search for the band edges over many further k-points): 11 s on 16 vCPUs (Intel Xeon).", "Together these used 6.1 vCPU-minutes."]}}